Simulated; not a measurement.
{"formula": "Ti2PtAs2", "space_group": "P6_3/mmc", "property": "electric field gradients and quadrupole couplings", "method": {"name": "r²SCAN", "program": "dft", "known_error": "In our tests on 74 crystals, 83 quadrupole couplings of various elements lay typically 10% from the measured ones, and within 25% four times in five, though small ones can be far off."}, "notes": ["The gradients are for atoms at rest. Vzz is the tensor's principal value of largest size. A coupling is the size of eQVzz/h, for the isotope's tabulated quadrupole moment Q (Stone, IAEA, INDC(NDS)-0833, 2021). A site's number counts its element's sites in the structure's order.", "Spin–orbit coupling is left out, which can move the gradients at and beside Pt. In our tests it moved some heavy elements' by next to nothing, and Bi's in Bi₂Se₃ by over half."], "caution": "Some of these results are doubtful; see the notes after them.", "values": {"sites": {"Ti": {"Vzz_1e21_V_per_m2": -0.56, "asymmetry": 0.0, "isotope": "49Ti", "quadrupole_coupling_size_MHz": 3.37, "highest_NQR_line_MHz": 0.722}, "Pt": {"Vzz_1e21_V_per_m2": null}, "As1": {"Vzz_1e21_V_per_m2": 8.98, "asymmetry": 0.0, "Vzz_axis": "along c", "isotope": "75As", "quadrupole_coupling_size_MHz": 67.5, "highest_NQR_line_MHz": 33.8}, "As2": {"Vzz_1e21_V_per_m2": -3.2, "asymmetry": 0.0, "Vzz_axis": "along c", "isotope": "75As", "quadrupole_coupling_size_MHz": 24.1, "highest_NQR_line_MHz": 12.0}}}, "structure": {"cell": {"a": 4.033, "c": 12.186}, "sites": [["Ti", "4f", "1/3", "2/3", 0.6037], ["Pt", "2b", 0, 0, 0.25], ["As", "2a", 0, 0, 0], ["As", "2c", "1/3", "2/3", 0.25]], "relaxed_in": "r²SCAN", "starting_structure": "a guess, made by putting other elements into a known structure and scaling its cell"}, "ground_state": {"method": "r²SCAN", "program": "dft", "energy_above_hull_meV_per_atom": 271, "magnetic_order": "none"}, "notes_on_the_results": {"notes": ["In 10²¹ V/m², Vzz comes out as +9.74 (asymmetry 0.00) at Pt. That isn't given as a value, since it's what is left of large parts that cancel, on which our codes have disagreed.", "By Löwdin's projections, As1's p orbital along the axis of Vzz holds 1.25 electrons, and the two across it 1.37 each on average; As2's p orbital along the axis of Vzz holds 1.36 electrons, and the two across it 1.26 each on average. These counts move charge from anions to cations, so they compare only between sites with like neighbours, and to about 0.03 electron. In our tests an imbalance of under 0.2 electron followed the gradient poorly.", "At Ti, a coarser mesh of k-points may change the gradient by up to a quarter, or by 0.04 × 10²¹ V/m² where it is small."]}, "run_times": {"this_property": ["r²SCAN single point with electric field gradients, 2 runs (10 atoms): 11 s (1,536 k-points) and 15 s (2,800 k-points) on 16 vCPUs (AMD EPYC).", "r²SCAN single point (10 atoms, 576 k-points): 19 s on 4 vCPUs (AMD EPYC).", "Together these used 8.2 vCPU-minutes."]}}